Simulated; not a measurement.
{"series": "A free film of ZrO2 with faces that come from the fluorite cube's {110}, 8 layers of cations thick, at its crystal's own lattice, with 1 × (NH3 taken up) on each face of the cell", "what_changes": "the phase and its face", "about": "These values are gathered from the members' own records, and the series may have further members that aren't given here. A pair of members is compared in the methods that have both. The methods disagree on it if two put it in opposite orders, each by more than any stated margin, and it's otherwise too close to tell if one is within that margin. Signs are counted likewise. A percentage is null where the mean size is within the margin. Agreement between methods doesn't show that they're right.", "quantities": [{"quantity": "the mean surface energy of its two faces, against free NH3 at 0 K, in J/m²", "methods_and_checks": ["Single points, in VASP unless another code is named, on r²SCAN+rVV10 structures that the learned potential PET-MAD searched, at 0 K with static nuclei. One-shot HSE06 is HSE06's energy and levels on r²SCAN+rVV10's orbitals, without self-consistency. r²SCAN+rVV10's adsorption energies of water, with no vibrations, against 10 heats measured on oxides' powders: 39% off on average (our mark is 25%), and 10 are too large in size; the changes between them are 59% off (mark 50%), and 26 of 33 go the right way. This missed our marks. r²SCAN+rVV10's adsorption energies of water and ammonia, with no vibrations, against 6 from thermal desorption off single faces of TiO2 and MgO: 24% off on average (our mark is 25%), and 5 are too large in size; the changes between them are 40% off (mark 50%), and 6 of 6 go the right way. This met our marks. r²SCAN+rVV10's surface energies with water, against 7 measured on powders: 62% off on average (our mark is 25%), and 0 are too large in size; the changes between them are 92% off (mark 50%), and 13 of 17 go the right way. This missed our marks. A search with twice the effort, from another seed, found a lower form, by over 0.02 J/m², in 3 of 34 films with an ending or moved ions that keep their phase. The largest gain was 0.09 J/m², or 8% of their mean surface energy. The records give the forms so found, but a film with no such start may have missed as much."], "members": [{"member": "monoclinic (P2₁/c), (-101)", "r²SCAN+rVV10": 1.067, "r²SCAN": 0.932, "PBEsol": 0.834, "LDA": 0.869, "one-shot HSE06": 0.907}, {"member": "monoclinic (P2₁/c), (011)", "r²SCAN+rVV10": 1.098, "r²SCAN": 0.939, "PBEsol": 0.864, "LDA": 0.931, "one-shot HSE06": 0.844}, {"member": "monoclinic (P2₁/c), (110)", "r²SCAN+rVV10": 1.085, "r²SCAN": 0.929, "PBEsol": 0.796, "LDA": 0.84, "one-shot HSE06": 0.862}, {"member": "polar orthorhombic (Pca2₁), (011)", "note": "A film that we count as having left this phase is 0.32 J/m² lower in r²SCAN+rVV10. Its faces have over 11 μC/cm² of uncancelled charge. Any faces with which it leaves its phase are passed over, so its faces needn't be those that it has at other thicknesses. The bare film that its change counts from is only metastable, 0.37 J/m² over one that has left the phase, in r²SCAN+rVV10."}, {"member": "polar orthorhombic (Pca2₁), (101)", "note": "A film that we count as having left this phase is 0.17 J/m² lower in r²SCAN+rVV10. Its faces have over 11 μC/cm² of uncancelled charge. Any faces with which it leaves its phase are passed over, so its faces needn't be those that it has at other thicknesses. The bare film that its change counts from is only metastable, 0.24 J/m² over one that has left the phase, in r²SCAN+rVV10."}, {"member": "polar orthorhombic (Pca2₁), (110)", "r²SCAN+rVV10": 1.224, "r²SCAN": 1.056, "PBEsol": 0.96, "LDA": 1.029, "one-shot HSE06": 0.958}, {"member": "tetragonal (P4₂/nmc), (100)", "note": "A film that we count as having left this phase is 0.14 J/m² lower in r²SCAN+rVV10. Any faces with which it leaves its phase are passed over, so its faces needn't be those that it has at other thicknesses.", "r²SCAN+rVV10": 1.219, "r²SCAN": 1.042, "PBEsol": 0.936, "LDA": 1.014, "one-shot HSE06": 0.954}, {"member": "tetragonal (P4₂/nmc), (112)", "note": "A film that we count as having left this phase is 0.06 J/m² lower in r²SCAN+rVV10. The bare film that its change counts from is only metastable, 0.11 J/m² over one that has left the phase, in r²SCAN+rVV10.", "r²SCAN+rVV10": 1.238, "r²SCAN": 1.04, "PBEsol": 0.948, "LDA": 1.077, "one-shot HSE06": 0.923}], "agreement": {"margin": 0.02, "all methods": {"on_each_member's_sign": {"agree": 6, "disagree": 0}, "on_each_pair's_order": {"agree": 8, "disagree": 3, "too_close_to_tell": 4}}, "r²SCAN against r²SCAN+rVV10": {"on_each_member's_sign": {"agree": 6, "disagree": 0}, "on_each_pair's_order": {"agree": 9, "disagree": 0, "too_close_to_tell": 6}, "mean_difference": -0.165, "mean_absolute_difference_as_percent_of_the_mean_size": 14.3, "mean_absolute_difference_in_changes_between_members_as_percent_of_their_mean_size": 27.8}, "PBEsol against r²SCAN+rVV10": {"on_each_member's_sign": {"agree": 6, "disagree": 0}, "on_each_pair's_order": {"agree": 10, "disagree": 0, "too_close_to_tell": 5}, "mean_difference": -0.266, "mean_absolute_difference_as_percent_of_the_mean_size": 23.0, "mean_absolute_difference_in_changes_between_members_as_percent_of_their_mean_size": 33.7}, "LDA against r²SCAN+rVV10": {"on_each_member's_sign": {"agree": 6, "disagree": 0}, "on_each_pair's_order": {"agree": 10, "disagree": 0, "too_close_to_tell": 5}, "mean_difference": -0.195, "mean_absolute_difference_as_percent_of_the_mean_size": 16.9, "mean_absolute_difference_in_changes_between_members_as_percent_of_their_mean_size": 38.5}, "one-shot HSE06 against r²SCAN+rVV10": {"on_each_member's_sign": {"agree": 6, "disagree": 0}, "on_each_pair's_order": {"agree": 8, "disagree": 1, "too_close_to_tell": 6}, "mean_difference": -0.247, "mean_absolute_difference_as_percent_of_the_mean_size": 21.4, "mean_absolute_difference_in_changes_between_members_as_percent_of_their_mean_size": 65.7}}}, {"quantity": "the film's energy over the compound's usual crystal, against free NH3 at 0 K, in meV per cation", "methods_and_checks": ["Single points, in VASP unless another code is named, on r²SCAN+rVV10 structures that the learned potential PET-MAD searched, at 0 K with static nuclei. One-shot HSE06 is HSE06's energy and levels on r²SCAN+rVV10's orbitals, without self-consistency. r²SCAN+rVV10's adsorption energies of water, with no vibrations, against 10 heats measured on oxides' powders: 39% off on average (our mark is 25%), and 10 are too large in size; the changes between them are 59% off (mark 50%), and 26 of 33 go the right way. This missed our marks. r²SCAN+rVV10's adsorption energies of water and ammonia, with no vibrations, against 6 from thermal desorption off single faces of TiO2 and MgO: 24% off on average (our mark is 25%), and 5 are too large in size; the changes between them are 40% off (mark 50%), and 6 of 6 go the right way. This met our marks. r²SCAN+rVV10's surface energies with water, against 7 measured on powders: 62% off on average (our mark is 25%), and 0 are too large in size; the changes between them are 92% off (mark 50%), and 13 of 17 go the right way. This missed our marks. A search with twice the effort, from another seed, found a lower form, by over 0.02 J/m², in 3 of 34 films with an ending or moved ions that keep their phase. The largest gain was 0.09 J/m², or 8% of their mean surface energy. The records give the forms so found, but a film with no such start may have missed as much."], "members": [{"member": "monoclinic (P2₁/c), (-101)", "r²SCAN+rVV10": 294.4, "r²SCAN": 257.1, "PBEsol": 230.1, "LDA": 239.9, "one-shot HSE06": 250.2}, {"member": "monoclinic (P2₁/c), (011)", "r²SCAN+rVV10": 324.9, "r²SCAN": 278.0, "PBEsol": 255.8, "LDA": 275.6, "one-shot HSE06": 249.6}, {"member": "monoclinic (P2₁/c), (110)", "r²SCAN+rVV10": 326.1, "r²SCAN": 279.3, "PBEsol": 239.3, "LDA": 252.4, "one-shot HSE06": 259.1}, {"member": "polar orthorhombic (Pca2₁), (011)", "note": "A film that we count as having left this phase is 0.32 J/m² lower in r²SCAN+rVV10. Its faces have over 11 μC/cm² of uncancelled charge. Any faces with which it leaves its phase are passed over, so its faces needn't be those that it has at other thicknesses. The bare film that its change counts from is only metastable, 0.37 J/m² over one that has left the phase, in r²SCAN+rVV10.", "r²SCAN+rVV10": 443.4, "r²SCAN": 404.7, "PBEsol": 379.2, "LDA": 391.3, "one-shot HSE06": 390.5}, {"member": "polar orthorhombic (Pca2₁), (101)", "note": "A film that we count as having left this phase is 0.17 J/m² lower in r²SCAN+rVV10. Its faces have over 11 μC/cm² of uncancelled charge. Any faces with which it leaves its phase are passed over, so its faces needn't be those that it has at other thicknesses. The bare film that its change counts from is only metastable, 0.24 J/m² over one that has left the phase, in r²SCAN+rVV10.", "r²SCAN+rVV10": 457.8, "r²SCAN": 418.3, "PBEsol": 398.1, "LDA": 414.0, "one-shot HSE06": 400.9}, {"member": "polar orthorhombic (Pca2₁), (110)", "r²SCAN+rVV10": 389.8, "r²SCAN": 356.0, "PBEsol": 330.8, "LDA": 338.5, "one-shot HSE06": 340.2}, {"member": "tetragonal (P4₂/nmc), (100)", "note": "A film that we count as having left this phase is 0.14 J/m² lower in r²SCAN+rVV10. Any faces with which it leaves its phase are passed over, so its faces needn't be those that it has at other thicknesses.", "r²SCAN+rVV10": 416.7, "r²SCAN": 383.8, "PBEsol": 351.9, "LDA": 350.6, "one-shot HSE06": 375.1}, {"member": "tetragonal (P4₂/nmc), (112)", "note": "A film that we count as having left this phase is 0.06 J/m² lower in r²SCAN+rVV10. The bare film that its change counts from is only metastable, 0.11 J/m² over one that has left the phase, in r²SCAN+rVV10.", "r²SCAN+rVV10": 418.0, "r²SCAN": 380.0, "PBEsol": 352.1, "LDA": 365.4, "one-shot HSE06": 363.0}], "agreement": {"margin": 3.0, "all methods": {"on_each_member's_sign": {"agree": 8, "disagree": 0}, "on_each_pair's_order": {"agree": 25, "disagree": 2, "too_close_to_tell": 1}}, "r²SCAN against r²SCAN+rVV10": {"on_each_member's_sign": {"agree": 8, "disagree": 0}, "on_each_pair's_order": {"agree": 26, "disagree": 0, "too_close_to_tell": 2}, "mean_difference": -39.2, "mean_absolute_difference_as_percent_of_the_mean_size": 10.2, "mean_absolute_difference_in_changes_between_members_as_percent_of_their_mean_size": 8.4}, "PBEsol against r²SCAN+rVV10": {"on_each_member's_sign": {"agree": 8, "disagree": 0}, "on_each_pair's_order": {"agree": 26, "disagree": 0, "too_close_to_tell": 2}, "mean_difference": -66.7, "mean_absolute_difference_as_percent_of_the_mean_size": 17.4, "mean_absolute_difference_in_changes_between_members_as_percent_of_their_mean_size": 12.1}, "LDA against r²SCAN+rVV10": {"on_each_member's_sign": {"agree": 8, "disagree": 0}, "on_each_pair's_order": {"agree": 26, "disagree": 0, "too_close_to_tell": 2}, "mean_difference": -55.4, "mean_absolute_difference_as_percent_of_the_mean_size": 14.4, "mean_absolute_difference_in_changes_between_members_as_percent_of_their_mean_size": 14.9}, "one-shot HSE06 against r²SCAN+rVV10": {"on_each_member's_sign": {"agree": 8, "disagree": 0}, "on_each_pair's_order": {"agree": 25, "disagree": 0, "too_close_to_tell": 3}, "mean_difference": -55.3, "mean_absolute_difference_as_percent_of_the_mean_size": 14.4, "mean_absolute_difference_in_changes_between_members_as_percent_of_their_mean_size": 18.3}}}, {"quantity": "the film's gap, in eV", "methods_and_checks": ["Single points, in VASP unless another code is named, on r²SCAN+rVV10 structures that the learned potential PET-MAD searched, at 0 K with static nuclei. One-shot HSE06 is HSE06's energy and levels on r²SCAN+rVV10's orbitals, without self-consistency. The crystals' ionisation energies in HSE06, one-shot or self-consistent, against 9 from photoemission on oxides and GaN: 7% off on average (our mark is 10%), and 3 are too large in size; the changes between them are 71% off (mark 50%), and 24 of 27 go the right way. This missed our marks. A search with twice the effort, from another seed, found a lower form, by over 0.02 J/m², in 3 of 34 films with an ending or moved ions that keep their phase. The largest gain was 0.09 J/m², or 8% of their mean surface energy. The records give the forms so found, but a film with no such start may have missed as much. With hydrogen on the faces, the levels depend on which of several nearly tied arrangements is lowest. In 33 of our first 94 watered films with several forms, those within 0.1 eV of each other differed by over 0.5 eV in the vacuum's step, and by up to 1.9 eV, or 30% of an ionisation energy. One-shot gaps are wider than self-consistent ones by 10% in TiO2, 32% in CeO2, and within 5% of them in our other compounds that had both."], "members": [{"member": "monoclinic (P2₁/c), (-101)", "r²SCAN+rVV10": 4.08, "one-shot HSE06": 5.24}, {"member": "monoclinic (P2₁/c), (011)", "r²SCAN+rVV10": 4.06, "one-shot HSE06": 5.2}, {"member": "monoclinic (P2₁/c), (110)", "r²SCAN+rVV10": 4.22, "one-shot HSE06": 5.09}, {"member": "polar orthorhombic (Pca2₁), (011)", "note": "A film that we count as having left this phase is 0.32 J/m² lower in r²SCAN+rVV10. Its faces have over 11 μC/cm² of uncancelled charge. Any faces with which it leaves its phase are passed over, so its faces needn't be those that it has at other thicknesses. The bare film that its change counts from is only metastable, 0.37 J/m² over one that has left the phase, in r²SCAN+rVV10.", "r²SCAN+rVV10": 1.99, "one-shot HSE06": 3.08}, {"member": "polar orthorhombic (Pca2₁), (101)", "note": "A film that we count as having left this phase is 0.17 J/m² lower in r²SCAN+rVV10. Its faces have over 11 μC/cm² of uncancelled charge. Any faces with which it leaves its phase are passed over, so its faces needn't be those that it has at other thicknesses. The bare film that its change counts from is only metastable, 0.24 J/m² over one that has left the phase, in r²SCAN+rVV10.", "r²SCAN+rVV10": 2.74, "one-shot HSE06": 3.87}, {"member": "polar orthorhombic (Pca2₁), (110)", "r²SCAN+rVV10": 4.21, "one-shot HSE06": 5.36}, {"member": "tetragonal (P4₂/nmc), (100)", "note": "A film that we count as having left this phase is 0.14 J/m² lower in r²SCAN+rVV10. Any faces with which it leaves its phase are passed over, so its faces needn't be those that it has at other thicknesses.", "r²SCAN+rVV10": 3.92, "one-shot HSE06": 5.07}, {"member": "tetragonal (P4₂/nmc), (112)", "note": "A film that we count as having left this phase is 0.06 J/m² lower in r²SCAN+rVV10. The bare film that its change counts from is only metastable, 0.11 J/m² over one that has left the phase, in r²SCAN+rVV10.", "r²SCAN+rVV10": 3.71, "one-shot HSE06": 4.89}], "agreement": {"margin": 0.05, "one-shot HSE06 against r²SCAN+rVV10": {"on_each_member's_sign": {"agree": 8, "disagree": 0}, "on_each_pair's_order": {"agree": 23, "disagree": 2, "too_close_to_tell": 3}, "mean_difference": 1.11, "mean_absolute_difference_as_percent_of_the_mean_size": 30.7, "mean_absolute_difference_in_changes_between_members_as_percent_of_their_mean_size": 10.7}}}, {"quantity": "the crystal's ionisation energy through the film's faces, as their mean, in eV", "methods_and_checks": ["Single points, in VASP unless another code is named, on r²SCAN+rVV10 structures that the learned potential PET-MAD searched, at 0 K with static nuclei. One-shot HSE06 is HSE06's energy and levels on r²SCAN+rVV10's orbitals, without self-consistency. The crystals' ionisation energies in HSE06, one-shot or self-consistent, against 9 from photoemission on oxides and GaN: 7% off on average (our mark is 10%), and 3 are too large in size; the changes between them are 71% off (mark 50%), and 24 of 27 go the right way. This missed our marks. A search with twice the effort, from another seed, found a lower form, by over 0.02 J/m², in 3 of 34 films with an ending or moved ions that keep their phase. The largest gain was 0.09 J/m², or 8% of their mean surface energy. The records give the forms so found, but a film with no such start may have missed as much. With hydrogen on the faces, the levels depend on which of several nearly tied arrangements is lowest. In 33 of our first 94 watered films with several forms, those within 0.1 eV of each other differed by over 0.5 eV in the vacuum's step, and by up to 1.9 eV, or 30% of an ionisation energy. One-shot gaps are wider than self-consistent ones by 10% in TiO2, 32% in CeO2, and within 5% of them in our other compounds that had both."], "members": [{"member": "monoclinic (P2₁/c), (-101)", "r²SCAN+rVV10": 5.62, "one-shot HSE06": 6.35}, {"member": "monoclinic (P2₁/c), (011)", "r²SCAN+rVV10": 6.11, "one-shot HSE06": 6.84}, {"member": "monoclinic (P2₁/c), (110)", "r²SCAN+rVV10": 4.87, "one-shot HSE06": 5.6}, {"member": "polar orthorhombic (Pca2₁), (011)", "note": "A film that we count as having left this phase is 0.32 J/m² lower in r²SCAN+rVV10. Its faces have over 11 μC/cm² of uncancelled charge. Any faces with which it leaves its phase are passed over, so its faces needn't be those that it has at other thicknesses. The bare film that its change counts from is only metastable, 0.37 J/m² over one that has left the phase, in r²SCAN+rVV10."}, {"member": "polar orthorhombic (Pca2₁), (101)", "note": "A film that we count as having left this phase is 0.17 J/m² lower in r²SCAN+rVV10. Its faces have over 11 μC/cm² of uncancelled charge. Any faces with which it leaves its phase are passed over, so its faces needn't be those that it has at other thicknesses. The bare film that its change counts from is only metastable, 0.24 J/m² over one that has left the phase, in r²SCAN+rVV10."}, {"member": "polar orthorhombic (Pca2₁), (110)", "r²SCAN+rVV10": 6.12, "one-shot HSE06": 6.86}, {"member": "tetragonal (P4₂/nmc), (100)", "note": "A film that we count as having left this phase is 0.14 J/m² lower in r²SCAN+rVV10. Any faces with which it leaves its phase are passed over, so its faces needn't be those that it has at other thicknesses.", "r²SCAN+rVV10": 6.33, "one-shot HSE06": 7.04}, {"member": "tetragonal (P4₂/nmc), (112)", "note": "A film that we count as having left this phase is 0.06 J/m² lower in r²SCAN+rVV10. The bare film that its change counts from is only metastable, 0.11 J/m² over one that has left the phase, in r²SCAN+rVV10.", "r²SCAN+rVV10": 7.44, "one-shot HSE06": 8.16}], "agreement": {"margin": 0.05, "one-shot HSE06 against r²SCAN+rVV10": {"on_each_member's_sign": {"agree": 6, "disagree": 0}, "on_each_pair's_order": {"agree": 14, "disagree": 0, "too_close_to_tell": 1}, "mean_difference": 0.727, "mean_absolute_difference_as_percent_of_the_mean_size": 11.9, "mean_absolute_difference_in_changes_between_members_as_percent_of_their_mean_size": 1.2}}}, {"quantity": "the energy of the change from the bare film, against free NH3 at 0 K, in eV for each (NH3 taken up)", "methods_and_checks": ["Single points, in VASP unless another code is named, on r²SCAN+rVV10 structures that the learned potential PET-MAD searched, at 0 K with static nuclei. One-shot HSE06 is HSE06's energy and levels on r²SCAN+rVV10's orbitals, without self-consistency. r²SCAN+rVV10's adsorption energies of water, with no vibrations, against 10 heats measured on oxides' powders: 39% off on average (our mark is 25%), and 10 are too large in size; the changes between them are 59% off (mark 50%), and 26 of 33 go the right way. This missed our marks. r²SCAN+rVV10's adsorption energies of water and ammonia, with no vibrations, against 6 from thermal desorption off single faces of TiO2 and MgO: 24% off on average (our mark is 25%), and 5 are too large in size; the changes between them are 40% off (mark 50%), and 6 of 6 go the right way. This met our marks. r²SCAN+rVV10's surface energies with water, against 7 measured on powders: 62% off on average (our mark is 25%), and 0 are too large in size; the changes between them are 92% off (mark 50%), and 13 of 17 go the right way. This missed our marks. A search with twice the effort, from another seed, found a lower form, by over 0.02 J/m², in 3 of 34 films with an ending or moved ions that keep their phase. The largest gain was 0.09 J/m², or 8% of their mean surface energy. The records give the forms so found, but a film with no such start may have missed as much."], "members": [{"member": "monoclinic (P2₁/c), (-101)", "r²SCAN+rVV10": -1.297, "r²SCAN": -1.179, "PBEsol": -1.121, "LDA": -1.431, "one-shot HSE06": -1.018}, {"member": "monoclinic (P2₁/c), (011)", "r²SCAN+rVV10": -1.666, "r²SCAN": -1.538, "PBEsol": -1.482, "LDA": -1.794, "one-shot HSE06": -1.521}, {"member": "monoclinic (P2₁/c), (110)", "r²SCAN+rVV10": -1.508, "r²SCAN": -1.354, "PBEsol": -1.387, "LDA": -1.741, "one-shot HSE06": -1.228}, {"member": "polar orthorhombic (Pca2₁), (011)", "note": "A film that we count as having left this phase is 0.32 J/m² lower in r²SCAN+rVV10. Its faces have over 11 μC/cm² of uncancelled charge. Any faces with which it leaves its phase are passed over, so its faces needn't be those that it has at other thicknesses. The bare film that its change counts from is only metastable, 0.37 J/m² over one that has left the phase, in r²SCAN+rVV10.", "r²SCAN+rVV10": -1.306, "r²SCAN": -1.153, "PBEsol": -1.1, "LDA": -1.445, "one-shot HSE06": -1.076}, {"member": "polar orthorhombic (Pca2₁), (101)", "note": "A film that we count as having left this phase is 0.17 J/m² lower in r²SCAN+rVV10. Its faces have over 11 μC/cm² of uncancelled charge. Any faces with which it leaves its phase are passed over, so its faces needn't be those that it has at other thicknesses. The bare film that its change counts from is only metastable, 0.24 J/m² over one that has left the phase, in r²SCAN+rVV10.", "r²SCAN+rVV10": -1.576, "r²SCAN": -1.453, "PBEsol": -1.362, "LDA": -1.69, "one-shot HSE06": -1.412}, {"member": "polar orthorhombic (Pca2₁), (110)", "r²SCAN+rVV10": -1.533, "r²SCAN": -1.388, "PBEsol": -1.313, "LDA": -1.608, "one-shot HSE06": -1.33}, {"member": "tetragonal (P4₂/nmc), (112)", "note": "A film that we count as having left this phase is 0.06 J/m² lower in r²SCAN+rVV10. The bare film that its change counts from is only metastable, 0.11 J/m² over one that has left the phase, in r²SCAN+rVV10.", "r²SCAN+rVV10": -1.549, "r²SCAN": -1.421, "PBEsol": -1.425, "LDA": -1.755, "one-shot HSE06": -1.407}], "agreement": {"margin": 0.03, "all methods": {"on_each_member's_sign": {"agree": 7, "disagree": 0}, "on_each_pair's_order": {"agree": 15, "disagree": 3, "too_close_to_tell": 3}}, "r²SCAN against r²SCAN+rVV10": {"on_each_member's_sign": {"agree": 7, "disagree": 0}, "on_each_pair's_order": {"agree": 17, "disagree": 0, "too_close_to_tell": 4}, "mean_difference": 0.136, "mean_absolute_difference_as_percent_of_the_mean_size": 9.1, "mean_absolute_difference_in_changes_between_members_as_percent_of_their_mean_size": 11.0}, "PBEsol against r²SCAN+rVV10": {"on_each_member's_sign": {"agree": 7, "disagree": 0}, "on_each_pair's_order": {"agree": 16, "disagree": 0, "too_close_to_tell": 5}, "mean_difference": 0.178, "mean_absolute_difference_as_percent_of_the_mean_size": 11.9, "mean_absolute_difference_in_changes_between_members_as_percent_of_their_mean_size": 30.0}, "LDA against r²SCAN+rVV10": {"on_each_member's_sign": {"agree": 7, "disagree": 0}, "on_each_pair's_order": {"agree": 15, "disagree": 1, "too_close_to_tell": 5}, "mean_difference": -0.147, "mean_absolute_difference_as_percent_of_the_mean_size": 9.9, "mean_absolute_difference_in_changes_between_members_as_percent_of_their_mean_size": 39.6}, "one-shot HSE06 against r²SCAN+rVV10": {"on_each_member's_sign": {"agree": 7, "disagree": 0}, "on_each_pair's_order": {"agree": 17, "disagree": 0, "too_close_to_tell": 4}, "mean_difference": 0.206, "mean_absolute_difference_as_percent_of_the_mean_size": 13.8, "mean_absolute_difference_in_changes_between_members_as_percent_of_their_mean_size": 44.3}}}, {"quantity": "the mean surface stress, in N/m", "methods_and_checks": ["Single points, in VASP unless another code is named, on r²SCAN+rVV10 structures that the learned potential PET-MAD searched, at 0 K with static nuclei. One-shot HSE06 is HSE06's energy and levels on r²SCAN+rVV10's orbitals, without self-consistency. It hasn't been checked against measurements. A search with twice the effort, from another seed, found a lower form, by over 0.02 J/m², in 3 of 34 films with an ending or moved ions that keep their phase. The largest gain was 0.09 J/m², or 8% of their mean surface energy. The records give the forms so found, but a film with no such start may have missed as much."], "members": [{"member": "monoclinic (P2₁/c), (-101)", "r²SCAN+rVV10": 1.25}, {"member": "monoclinic (P2₁/c), (011)", "r²SCAN+rVV10": -0.43}, {"member": "monoclinic (P2₁/c), (110)", "r²SCAN+rVV10": -0.88}, {"member": "polar orthorhombic (Pca2₁), (011)", "note": "A film that we count as having left this phase is 0.32 J/m² lower in r²SCAN+rVV10. Its faces have over 11 μC/cm² of uncancelled charge. Any faces with which it leaves its phase are passed over, so its faces needn't be those that it has at other thicknesses. The bare film that its change counts from is only metastable, 0.37 J/m² over one that has left the phase, in r²SCAN+rVV10."}, {"member": "polar orthorhombic (Pca2₁), (101)", "note": "A film that we count as having left this phase is 0.17 J/m² lower in r²SCAN+rVV10. Its faces have over 11 μC/cm² of uncancelled charge. Any faces with which it leaves its phase are passed over, so its faces needn't be those that it has at other thicknesses. The bare film that its change counts from is only metastable, 0.24 J/m² over one that has left the phase, in r²SCAN+rVV10."}, {"member": "polar orthorhombic (Pca2₁), (110)", "r²SCAN+rVV10": -0.63}, {"member": "tetragonal (P4₂/nmc), (100)", "note": "A film that we count as having left this phase is 0.14 J/m² lower in r²SCAN+rVV10. Any faces with which it leaves its phase are passed over, so its faces needn't be those that it has at other thicknesses.", "r²SCAN+rVV10": 0.07}, {"member": "tetragonal (P4₂/nmc), (112)", "note": "A film that we count as having left this phase is 0.06 J/m² lower in r²SCAN+rVV10. The bare film that its change counts from is only metastable, 0.11 J/m² over one that has left the phase, in r²SCAN+rVV10.", "r²SCAN+rVV10": 0.48}]}, {"quantity": "the vacuum's level beside the polarisation's negative face, over that beside its positive one, in eV", "methods_and_checks": ["Single points, in VASP unless another code is named, on r²SCAN+rVV10 structures that the learned potential PET-MAD searched, at 0 K with static nuclei. One-shot HSE06 is HSE06's energy and levels on r²SCAN+rVV10's orbitals, without self-consistency. It hasn't been checked against measurements. A search with twice the effort, from another seed, found a lower form, by over 0.02 J/m², in 3 of 34 films with an ending or moved ions that keep their phase. The largest gain was 0.09 J/m², or 8% of their mean surface energy. The records give the forms so found, but a film with no such start may have missed as much. With hydrogen on the faces, the levels depend on which of several nearly tied arrangements is lowest. In 33 of our first 94 watered films with several forms, those within 0.1 eV of each other differed by over 0.5 eV in the vacuum's step, and by up to 1.9 eV, or 30% of an ionisation energy."], "members": [{"member": "polar orthorhombic (Pca2₁), (011)", "note": "A film that we count as having left this phase is 0.32 J/m² lower in r²SCAN+rVV10. Its faces have over 11 μC/cm² of uncancelled charge. Any faces with which it leaves its phase are passed over, so its faces needn't be those that it has at other thicknesses. The bare film that its change counts from is only metastable, 0.37 J/m² over one that has left the phase, in r²SCAN+rVV10.", "r²SCAN+rVV10": 1.94, "r²SCAN": 1.94, "PBEsol": 1.78, "LDA": 1.81}, {"member": "polar orthorhombic (Pca2₁), (101)", "note": "A film that we count as having left this phase is 0.17 J/m² lower in r²SCAN+rVV10. Its faces have over 11 μC/cm² of uncancelled charge. Any faces with which it leaves its phase are passed over, so its faces needn't be those that it has at other thicknesses. The bare film that its change counts from is only metastable, 0.24 J/m² over one that has left the phase, in r²SCAN+rVV10.", "r²SCAN+rVV10": 1.27, "r²SCAN": 1.28, "PBEsol": 1.16, "LDA": 1.17}], "agreement": {"margin": 0.05, "all methods": {"on_each_member's_sign": {"agree": 2, "disagree": 0}, "on_each_pair's_order": {"agree": 1, "disagree": 0}}, "r²SCAN against r²SCAN+rVV10": {"on_each_member's_sign": {"agree": 2, "disagree": 0}, "on_each_pair's_order": {"agree": 1, "disagree": 0}, "mean_difference": 0.005, "mean_absolute_difference_as_percent_of_the_mean_size": 0.3, "mean_absolute_difference_in_changes_between_members_as_percent_of_their_mean_size": 1.5}, "PBEsol against r²SCAN+rVV10": {"on_each_member's_sign": {"agree": 2, "disagree": 0}, "on_each_pair's_order": {"agree": 1, "disagree": 0}, "mean_difference": -0.135, "mean_absolute_difference_as_percent_of_the_mean_size": 8.4, "mean_absolute_difference_in_changes_between_members_as_percent_of_their_mean_size": 7.5}, "LDA against r²SCAN+rVV10": {"on_each_member's_sign": {"agree": 2, "disagree": 0}, "on_each_pair's_order": {"agree": 1, "disagree": 0}, "mean_difference": -0.115, "mean_absolute_difference_as_percent_of_the_mean_size": 7.2, "mean_absolute_difference_in_changes_between_members_as_percent_of_their_mean_size": 4.5}}}, {"quantity": "the polar shift in the film's middle, as a percentage of the crystal's", "methods_and_checks": ["Single points, in VASP unless another code is named, on r²SCAN+rVV10 structures that the learned potential PET-MAD searched, at 0 K with static nuclei. One-shot HSE06 is HSE06's energy and levels on r²SCAN+rVV10's orbitals, without self-consistency. It hasn't been checked against measurements. A search with twice the effort, from another seed, found a lower form, by over 0.02 J/m², in 3 of 34 films with an ending or moved ions that keep their phase. The largest gain was 0.09 J/m², or 8% of their mean surface energy. The records give the forms so found, but a film with no such start may have missed as much. With hydrogen on the faces, the levels depend on which of several nearly tied arrangements is lowest. In 33 of our first 94 watered films with several forms, those within 0.1 eV of each other differed by over 0.5 eV in the vacuum's step, and by up to 1.9 eV, or 30% of an ionisation energy."], "members": [{"member": "polar orthorhombic (Pca2₁), (011)", "note": "A film that we count as having left this phase is 0.32 J/m² lower in r²SCAN+rVV10. Its faces have over 11 μC/cm² of uncancelled charge. Any faces with which it leaves its phase are passed over, so its faces needn't be those that it has at other thicknesses. The bare film that its change counts from is only metastable, 0.37 J/m² over one that has left the phase, in r²SCAN+rVV10.", "r²SCAN+rVV10": 61.0}, {"member": "polar orthorhombic (Pca2₁), (101)", "note": "A film that we count as having left this phase is 0.17 J/m² lower in r²SCAN+rVV10. Its faces have over 11 μC/cm² of uncancelled charge. Any faces with which it leaves its phase are passed over, so its faces needn't be those that it has at other thicknesses. The bare film that its change counts from is only metastable, 0.24 J/m² over one that has left the phase, in r²SCAN+rVV10.", "r²SCAN+rVV10": 31.0}, {"member": "polar orthorhombic (Pca2₁), (110)", "r²SCAN+rVV10": 96.0}]}]}